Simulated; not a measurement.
{"formula": "KNaV2O6", "space_group": "C2/c", "property": "spin–orbit splittings at the band edges", "method": {"name": "r²SCAN with spin–orbit coupling", "program": "dft", "known_error": "In our tests on 11 semiconductors with no atom heavier than tellurium, r²SCAN's split-off energies were typically 5% under the measured ones (in Carrier and Wei, arXiv:cond-mat/0403409), while its gaps are usually too narrow, and its spin splittings have had only one test against measurement (Sakano et al., arXiv:1205.3005)."}, "notes": ["The bands, and so the gap, were made self-consistent with spin–orbit coupling, with no atom moved.", "The crystal has an inversion, which with time reversal keeps every level twofold, so no band's spins are split.", "Coordinates of k are in the reciprocal axes of the conventional cell.", "The remaining notes are on the crystal's structure and ground state.", "In a chromate or an alkali metal's vanadate, the gap in r²SCAN can be too wide, as four were by 15 to 23% in our tests."], "values": {"r²SCAN_gap_without_the_coupling_eV": 3.64, "r²SCAN_gap_with_the_coupling_eV": 3.64, "valence_top_at": "Γ", "conduction_bottom_at": "near k = (0.67, 0, −0.31)", "valence_spin_splitting_meV": 0, "valence_spin_splitting_coefficient_α_eV_Å": 0, "conduction_spin_splitting_meV": 0, "conduction_spin_splitting_coefficient_α_eV_Å": 0}, "structure": {"cell": {"a": 10.572, "b": 10.009, "c": 5.797, "beta": 104.45}, "sites": [["K", "4e", 0, 0.1962, 0.25], ["Na", "4e", 0, 0.5945, 0.25], ["V", "8f", 0.214, 0.0857, 0.7788], ["O", "8f", 0.1254, 0.4137, 0.1497], ["O", "8f", 0.153, 0.0148, 0.0161], ["O", "8f", 0.1562, 0.2367, 0.7154]], "relaxed_in": "r²SCAN", "starting_structure": "a measured one from the Crystallography Open Database"}, "ground_state": {"method": "r²SCAN", "program": "dft", "energy_above_hull_meV_per_atom": 0, "magnetic_order": "none"}, "notes_on_the_results": {"notes": ["Without the coupling, neither edge is a threefold level that lies clear of the other bands, so no split-off energy is given."]}, "run_times": {"this_property": ["r²SCAN+SOC single point with band energies (20 atoms, 36 k-points, with a search for the band edges over many further k-points): 19 s on 16 vCPUs (AMD EPYC)."]}}